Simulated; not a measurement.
{"formula": "Tl4PaU3O12", "space_group": "Im-3m", "property": "band gap", "method": {"name": "HSE06, without phonons or spin–orbit coupling", "program": "dft", "known_error": "We have no test on such magnets, and in our tests on four magnetic dioxides of actinides HSE06 missed the measured gap by 0.3 eV on average."}, "notes": ["Spin–orbit coupling, which is left out, may narrow this gap.", "In our tests on 202 insulators with thallium, it took 0.15 eV off the gap in the median, and up to 1.0.", "The remaining notes are on the crystal's structure and ground state.", "Few compounds of Pa have been made, so a missing competing phase is likelier than usual.", "The ground state's moments on uranium are the spins alone, without the orbital moments that spin–orbit coupling brings. The real moments on uranium, and their order, may be quite different, or they may vanish.", "r²SCAN+U can choose the wrong magnetic order, or give one to a crystal that really has none."], "caution": "The crystal's structure or ground state is in some doubt; see the notes after the results.", "structure": {"cell": {"a": 8.689}, "sites": [["Tl", "8c", 0.25, 0.25, 0.25], ["Pa", "2a", 0, 0, 0], ["U", "6b", 0, 0.5, 0.5], ["O", "12d", 0.25, 0, 0.5], ["O", "12e", 0.2514, 0, 0]], "relaxed_in": "r²SCAN+U (U = 1 eV on uranium)", "starting_structure": "a calculated one from the Alexandria database"}, "values": {"band_gap_eV": 3.67, "gap_type": null, "least_direct_gap_eV": null, "band_gap_with_spin_orbit_eV": null, "sizes_of_the_largest_moments_within_atomic_spheres_μB": {"U": 0.9}}, "ground_state": {"method": "r²SCAN+U", "program": "dft", "energy_above_hull_meV_per_atom": 0, "band_gap_eV": 2.4, "band_gap_with_spin_orbit_eV": 1.91, "magnetic_order": "antiferromagnetic"}, "notes_on_the_results": {"notes": ["Whether the gap is direct is left open, since the calculated cell, of 40 atoms, is nearly 8 copies of a smaller one, whose bands it folds together.", "HSE06 with spin–orbit coupling isn't set up here for magnets. The change that the coupling makes in r²SCAN+U would leave a gap of 3.18 eV, but what it does to this partly filled shell there needn't hold in HSE06.", "The remaining notes are on the crystal's structure and ground state.", "The ground state's band edges weren't searched for again with spin–orbit coupling, so its gap with that may be too wide."]}, "run_times": {"this_property": ["HSE06 single point with band energies, 2 runs (40 atoms, 3×3×3 k-mesh, bands at 3 k-points, spin-polarised): 5.8 to 8.8 min each on 32 vCPUs (Intel Xeon).", "PBEsol+U single point, 2 runs (40 atoms, 4 k-points, spin-polarised): 35 to 38 s each on 4 vCPUs (Intel Xeon).", "PBEsol+U search for the lowest filling of the orbitals (40 atoms, 4 k-points, spin-polarised, light settings): 53 s on 4 vCPUs (Intel Xeon).", "Together these used 7.9 vCPU-hours."]}}